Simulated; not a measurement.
{"formula": "MnScO3", "space_group": "P6_3cm", "property": "band gap and magnetic moments under pressure", "method": {"name": "r²SCAN+U (U = 1.7 eV on Mn), from cells of slightly less and more volume with the shape and atoms relaxed, at 0 K", "program": "dft", "known_error": "In our tests of r²SCAN on nine mostly stiff crystals without moments, the gap's dE/d ln V was on average 1.0 eV from the measured one and its dE/dP 7 meV per GPa, though a soft crystal's error per GPa can be many times that, and those tests say nothing of a magnet's slopes."}, "notes": ["The remaining notes are on the crystal's structure and ground state.", "In our tests on oxides, the gap in r²SCAN with a U missed measured ones by 0.5 eV on average, and was about as often too wide as too narrow.", "r²SCAN+U can choose the wrong magnetic order, or give one to a crystal that really has none."], "values": {"gap_slope_with_pressure_meV_per_GPa": 8.3, "gap_slope_with_log_volume_eV": -1.54, "least_direct_gap_slope_with_log_volume_eV": -1.54, "log_moment_slope_with_log_volume": 0.31, "hydrostatic_bulk_modulus_GPa": 186}, "structure": {"cell": {"a": 5.838, "c": 11.18}, "sites": [["Mn", "6c", 0.3331, 0, 0], ["Sc", "2a", 0, 0, 0.2247], ["Sc", "4b", "1/3", "2/3", 0.2703], ["O", "2a", 0, 0, 0.0319], ["O", "4b", "1/3", "2/3", 0.4736], ["O", "6c", 0.3017, 0, 0.832], ["O", "6c", 0.366, 0, 0.1671]], "relaxed_in": "r²SCAN+U (U = 1.7 eV on Mn)", "starting_structure": "a calculated one from the Materials Project"}, "ground_state": {"method": "r²SCAN+U", "program": "dft", "energy_above_hull_meV_per_atom": 0, "band_gap_eV": 1.36, "magnetic_order": "ferrimagnetic"}, "notes_on_the_results": {"notes": ["With 2% less and more volume (steps of 0.02 in ln V), and the shape and atoms relaxed, in the same magnetic order, the pressure changes by +3.89 and −3.57 GPa, which is a bulk modulus of 186 GPa. Each 1% of volume changes a by 0.39% and c by 0.23%.", "The r²SCAN+U gap changes by +31 meV when squeezed and by −31 meV when stretched, so dE/d ln V is −1.54 eV and dE/dP is 8.3 meV per GPa.", "The gap stays direct, so the least direct gap has nearly the same slope.", "The integral of the spin density's size, which is 0.81 μB per atom, changes by −0.61% when squeezed and by +0.62% when stretched, so d ln m/d ln V is 0.31. The net moment doesn't change."]}, "run_times": {"this_property": ["r²SCAN+U relaxation in a fixed cell, 8 runs (30 atoms, 120 k-points, spin-polarised): from 49 s (2 steps) to 2.1 min (5 steps) on 16 vCPUs (AMD EPYC), summing to 12 min.", "r²SCAN+U single point with band energies, 3 runs (30 atoms, 120 k-points, bands at 52 k-points, spin-polarised): 57 to 72 s each on 16 vCPUs (AMD EPYC), summing to 3.3 min.", "Together these used 4.0 vCPU-hours."]}}